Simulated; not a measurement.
{"formula": "HgGa4As4Se", "space_group": "R3m", "property": "Pockels effect", "method": {"name": "r²SCAN perturbation theory for χ⁽²⁾, the Raman tensors and the Born charges, and r²SCAN+rVV10 finite displacements for the vibrations at Γ, in a clamped cell at 0 K and at low optical frequency", "program": "The DFT code, with our own scripts for combining those by Veithen, Gonze and Ghosez's formula", "known_error": "The error of these figures isn't known, since our tests against measurement counted no such run."}, "notes": ["The values leave out spin–orbit coupling.", "The remaining notes are on the crystal's structure and ground state.", "Without spin–orbit coupling, a narrow gap in r²SCAN+rVV10 of a compound of Sb, Te, Hg or Tl can be too wide as well as too narrow.", "With spin–orbit coupling a gap in r²SCAN+rVV10 is usually too narrow, so it needn't be nearer the real one than the gap without."], "caution": "Some of these results are doubtful; see the notes after them.", "values": {"largest_r_pm_per_V": null, "largest_n3r_pm_per_V": null, "largest_n3r_over_the_permittivity_along_the_field_pm_per_V": null}, "structure": {"cell": {"a": 4.026, "c": 50.365}, "sites": [["Hg", "3a", 0, 0, 0], ["Ga", "3a", 0, 0, 0.1949], ["Ga", "3a", 0, 0, 0.3992], ["Ga", "3a", 0, 0, 0.5925], ["Ga", "3a", 0, 0, 0.7971], ["As", "3a", 0, 0, 0.0503], ["As", "3a", 0, 0, 0.2436], ["As", "3a", 0, 0, 0.4479], ["As", "3a", 0, 0, 0.8457], ["Se", "3a", 0, 0, 0.6402]], "relaxed_in": "r²SCAN+rVV10", "starting_structure": "a calculated one, made by putting other elements into a structure from the Materials Project or the Crystallography Open Database and relaxing it with the learned potential PET-OMat"}, "ground_state": {"method": "r²SCAN+rVV10", "program": "dft", "energy_above_hull_meV_per_atom": 17, "magnetic_order": "none"}, "notes_on_the_results": {"notes": ["This run failed a check, so its figures are only in these notes, as calculated, and aren't given as values. In r²SCAN+rVV10 the least direct gap is only 0.56 eV, under our limit of 0.7 eV, below which a response of third order depends strongly on the gap, and may not be converged.", "The electrons' response keeps r²SCAN's own gap, which is about 0.6 eV on its k-mesh, though a mesh can miss the band edges. The cell is clamped, as above its acoustic resonances, so the part that a piezoelectric strain adds is left out.", "r in pm/V, with its electrons' and its ions' parts in brackets, and x along a and z along c: r₂₂ = +4.28 (+3.33, +0.96), r₅₁ = +4.15 (+3.01, +1.14), r₃₃ = −3.05 (−4.30, +1.26), r₁₃ = +2.52 (+3.12, −0.60), and symmetry gives the rest.", "The largest coefficient for any polarisation of the light and direction of the field is 6.90 pm/V, for light polarised at θ = 61° from z and φ = −30° from x, and a field at θ = 80° from z and φ = −30° from x. The clamped permittivity along that field is 15.8.", "Of that coefficient, taken as positive, the electrons give +5.26 pm/V and the ions +1.64. The ions' largest parts come from the vibrations at 22 cm⁻¹ (+2.24 pm/V, with its kinetic energy 59% on Hg, 16% on As and 16% on Ga), 263 cm⁻¹ (−1.19 pm/V, with 51% on Ga and 49% on As) and 132 cm⁻¹ (+0.57 pm/V, with 81% on Se and 17% on Hg).", "The electrons' refractive index n at low frequency is 3.410 for light polarised across c and 3.472 along it. A field E changes the refractive index n by −n³rE/2.", "The product n³r reaches 277 pm/V, for about the same light and field as r.", "The ratio of n³r to the clamped permittivity along the field reaches 17.5 pm/V, for about the same light and field as r."]}, "run_times": {"this_property": ["r²SCAN DFPT Raman tensors and χ⁽²⁾ with their ground state (10 atoms, 49 k-points, 1,323-point k-mesh for the density and further k-points of its own for the field's response): 13 min on 16 vCPUs (AMD EPYC).", "r²SCAN+rVV10 finite-difference Γ-point phonons with their ground state (10 atoms, 196 k-points): 2.0 min on 16 vCPUs (AMD EPYC).", "r²SCAN DFPT permittivity and Born charges with their ground state (10 atoms, 196 k-points, further k-points of its own for the field's response): 2.5 min on 16 vCPUs (AMD EPYC).", "Together these used 4.8 vCPU-hours."]}}